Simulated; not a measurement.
{"formula": "CeO2", "space_group": "Fm-3m", "property": "relaxed structure and ground state", "method": {"name": "PBE", "program": "dft", "in_general": "The crystal is relaxed with density functional theory in a plane-wave PAW code, using PBE, a GGA functional, with spin. DFT starts from a learned potential's guess (PET-MAD or PET-OMat) where that lies near the starting structure, and from the starting structure too where the guess goes far. A few collinear magnetic orders are tried wherever a moment survives, and the relaxation keeps the starting symmetry unless such an order lowers it. All this is at 0 K, for perfectly ordered crystals, without zero-point energy, spin–orbit coupling, a Hubbard U or long-range dispersion forces."}, "values": {"volume_Å3_per_atom": 13.59, "density_g_per_cm3": 7.01, "formation_energy_eV_per_atom": -3.43, "band_gap_eV": 1.89, "least_direct_gap_eV": 1.97, "magnetic_order": "none"}, "structure": {"cell": {"a": 5.464}, "sites": [["Ce", "4a", 0, 0, 0], ["O", "8c", 0.25, 0.25, 0.25]], "relaxed_in": "PBE", "starting_structure": "a measured one from the Crystallography Open Database", "before_relaxation": {"space_group": "Fm-3m", "cell": {"a": 5.41}, "sites": [["Ce", "4a", 0, 0, 0], ["O", "8c", 0.25, 0.25, 0.25]]}}, "measured": ["Measured at 295 K: a = 5.410 Å (Artini et al., Inorganic Chemistry, 2015; COD 4343161). The relaxed volume is 3.0% larger."], "notes_on_the_results": {"notes": ["Relaxed CeO₂: space group Fm-3m, 3 atoms in the primitive cell, 13.59 Å³ per atom, 7.01 g/cm³", "Neighbours: Ce has 8 O at 2.37 Å [CeO₈ cube]. O has 4 Ce at 2.37 Å. The shortest Ce–Ce distance is 3.86 Å.", "Formation energy: −3.430 eV per atom, from fcc Ce (space group Fm-3m) and O₂ molecules.", "Magnetism: no moments survive from a start with parallel spins.", "Band gap (PBE): 1.89 eV, indirect, from a point near k = (0.53, 0.53, 0) to L. The least direct gap is 1.97 eV, at a point near k = (0.55, 0.55, 0). Here k is in the reciprocal axes of the conventional cell."]}, "run_times": {"this_calculation": ["PBE single point, 2 runs (3 atoms): 2 s (6×6×6 k-mesh, spin-polarised) and 3 s (1,024 k-points) on 4 vCPUs (Intel Xeon).", "PBE relaxation (3 atoms, 6×6×6 k-mesh, 5 steps): 6 s on 4 vCPUs (Intel Xeon).", "PBE single point with band energies, 2 runs (3 atoms, 6×6×6 k-mesh): 3 s (bands at 69 k-points) and 3 s (bands at 22 k-points) on 4 vCPUs (Intel Xeon).", "Together these used 68 vCPU-seconds."]}}